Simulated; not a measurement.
{"material": "TiS on AlN(10-10)", "family": "contacts to nitride semiconductors", "design": {"semiconductor": "AlN", "face": "(10-10)", "contact": "TiS"}, "name": "TiS on AlN(10-10)", "semiconductor": "AlN", "semiconductor_face": "(10-10)", "contact": "TiS", "contact_structure": "relaxed from COD 9008918", "contact_space_group": "P6_3/mmc", "spin": "none, so any magnetic order is left out", "terminating_element": null, "segregated_element": null, "method": "Periodic cells of alternating semiconductor and contact, each with two interfaces and its own orientation of the contact, which takes the strain. The learned potential PET-MAD chose each cell's endings and arrangement. Our DFT code then relaxed all but the semiconductor's middle in r²SCAN (PAW, 480 eV). A barrier joins r²SCAN's Fermi level to the bulk's HSE06 band edges through the electrostatic potential in that middle, with spin–orbit coupling in the valence edge. It and the interface energy are means of the cell's two interfaces. The interface energy is against the bulk semiconductor and the strained contact, whose strain energy is the learned potential's, at the chemical potentials given, which are in the middle of any range that is left free, and against the pure element for any added atoms. That with no reservoir has each cell at the potentials that favour it least, of those that the two crystals allow. A relaxation has settled once its forces are under 0.12 eV/Å and the next step promises under 0.03 eV, or once they are under 0.35 eV/Å and two steps have gained under 0.03 eV.", "check_against_measurements": {"summary": "This method failed its comparison with measurements on such contacts. Against published electron barriers of 13 contacts on GaN and AlN, it was 1.16 eV off (root mean square), though studies of n-type and p-type layers differ by more than that among themselves. Within one study, the difference between two contacts was 1.00 eV off, which is worse than the 0.42 eV of predicting none. AlGaN₂, BN, most compounds and interface energies are unchecked. That comparison came before the search was made to favour stoichiometric faces, and a rerun of most of its cases was still worse than predicting none. The calculated gaps of GaN and AlN are 3.15 and 5.61 eV, against a measured 3.43 (Liu et al., MRS Proceedings) and 6.02 (Physical Review B 82, 075208, 2010). So these values are this method's, and aren't known to be a real contact's.", "properties": {}}, "notes": ["with one cell, the barrier is that of the arrangement found, and another search could give a different one", "every interface is clean and at 0 K; the search lets the outer 3 to 4 Å of each crystal mix, which for a reactive metal can take up most or all of the contact, as that may be only 11 Å thick", "the search is short and can miss the lowest arrangement, and the barriers have no image lowering or band bending", "the k-mesh is shifted to leave out the zone's centre, so states at a band's very edge aren't sampled; a negative barrier means that the Fermi level lies in the band, and its size is rough", "VASP supplied the band edges' small steps from the k-mesh to the true extrema, and the spin–orbit shift", "in choosing the cells, any more or less N than a stoichiometric face has was priced at whichever end of the semiconductor's range of chemical potentials favours it least"], "electron_barrier_eV": 2.68, "hole_barrier_eV": 2.92, "hse06_band_gap_eV": 5.61, "interface_energy_J_per_m2": 2.19, "interface_energy_with_no_reservoir_J_per_m2": 2.81, "values_are": "means over the cells", "cells_without_a_result": 0, "barrier_standard_error_eV": 0.37, "barrier_standard_error_is": "from the difference between a cell's two interfaces", "chemical_potentials_against_the_elements_eV": {"Al": -1.63, "N": -1.63, "Ti": -1.59, "S": -1.59}, "cells": [{"contact_face": "(10-10)", "contact_strains_percent": [1.5, -3.2], "area_angstrom2": 61.8, "formula": "Al72N72S30Ti27", "electron_barrier_eV": 2.68, "hole_barrier_eV": 2.92, "interface_energy_J_per_m2": 2.19, "rough_electron_barriers_at_the_semiconductors_upper_and_lower_faces_from_the_field_in_its_middle_eV": [2.31, 3.06], "k_mesh": [4, 4, 1], "largest_force_eV_per_angstrom": 0.084, "relaxation_settled": true, "thickest_mixed_layer_angstrom": 0.0, "contact_atoms": 57, "contact_atoms_over_3.6_angstrom_from_the_semiconductors": 42, "structure_from_the_learned_potential": {"lattice_angstrom": [[6.212, 0.0, 0.0], [0.0, 9.947, 0.0], [-1.356, -3.131, 39.231]], "species": ["S", "S", "S", "Ti", "Ti", "Ti", "Ti", "Ti", "Ti", "S", "S", "S", "S", "S", "S", "Ti", "N", "Al", "Al", "N", "Al", "N", "Al", "N", "N", "Al", "N", "N", "Al", "N", "Al", "Al", "Al", "N", "N", "Al", "N", "Al", "Al", "N", "N", "N", "N", "N", "Al", "Al", "Al", "Al", "Al", "N", "Al", "N", "Al", "N", "Al", "N", "Al", "N", "Al", "N", "Al", "N", "Al", "N", "Al", "N", "Al", "N", "Al", "N", "Al", "N", "Al", "N", "Al", "N", "Al", "N", "Al", "N", "Al", "N", "Al", "N", "Al", "N", "Al", "N", "Al", "N", "Al", "N", "Al", "N", "Al", "N", "Al", "N", "Al", "N", "Al", "N", "Al", "N", "Al", "N", "Al", "N", "Al", "N", "Al", "N", "Al", "N", "Al", "N", "Al", "N", "Al", "N", "Al", "N", "Al", "N", "Al", "N", "Al", "N", "Al", "Al", "Al", "Al", "N", "N", "N", "N", "N", "N", "Al", "Al", "Al", "N", "N", "Al", "Al", "Al", "N", "N", "Al", "N", "Al", "N", "Al", "N", "Al", "N", "N", "N", "Al", "Al", "Ti", "Ti", "S", "S", "S", "S", "S", "S", "Ti", "Ti", "Ti", "Ti", "Ti", "Ti", "S", "S", "S", "S", "S", "S", "Ti", "Ti", "Ti", "Ti", "Ti", "Ti", "S", "S", "S", "S", "S", "S", "Ti", "Ti", "Ti", "Ti", "Ti", "Ti", "S", "S", "S"], "cartesian_positions_angstrom": [[3.034, 7.724, -16.062], [2.948, 4.338, -15.996], [2.95, 1.168, -16.001], [4.597, 5.971, -15.245], [4.608, 9.474, -15.252], [1.447, 6.091, -15.063], [1.435, 9.344, -15.052], [4.574, 2.756, -14.953], [1.474, 2.752, -14.715], [6.065, 7.708, -14.244], [6.119, 4.526, -13.824], [6.125, 0.955, -13.756], [3.066, 9.518, -13.348], [3.069, 5.96, -13.277], [3.064, 2.673, -13.006], [1.68, 7.77, -12.665], [3.103, 3.152, -11.273], [0.012, 0.073, -11.225], [6.191, 4.798, -11.206], [0.135, 8.133, -11.21], [3.094, 5.058, -11.182], [6.21, 3.02, -11.12], [3.098, 9.827, -11.074], [3.009, 7.986, -10.987], [4.693, 5.578, -10.399], [4.706, 7.478, -10.392], [4.649, 0.582, -10.372], [1.492, 5.559, -10.358], [4.686, 2.482, -10.348], [1.568, 0.624, -10.344], [1.522, 2.5, -10.333], [1.503, 7.449, -10.091], [4.662, 4.979, -8.539], [4.63, 3.082, -8.553], [4.685, 8.044, -8.553], [4.669, 9.94, -8.512], [1.575, 3.069, -8.53], [1.542, 4.947, -8.502], [1.546, 9.972, -8.489], [1.534, 8.079, -8.394], [3.105, 5.576, -7.66], [6.205, 5.562, -7.635], [3.115, 0.592, -7.637], [6.203, 0.613, -7.636], [6.202, 2.509, -7.64], [3.112, 2.492, -7.614], [3.13, 7.476, -7.607], [6.189, 7.464, -7.572], [3.109, 0.01, -5.818], [3.115, 8.06, -5.83], [3.107, 4.988, -5.828], [3.106, 3.089, -5.837], [6.21, 0.02, -5.818], [6.203, 8.067, -5.814], [6.21, 4.979, -5.816], [6.21, 3.085, -5.848], [1.553, 7.475, -4.931], [1.553, 5.576, -4.931], [1.553, 2.501, -4.931], [1.553, 0.602, -4.931], [4.659, 7.475, -4.931], [4.659, 5.576, -4.931], [4.659, 2.501, -4.931], [4.659, 0.602, -4.931], [4.659, 0.014, -3.138], [4.659, 8.062, -3.138], [4.659, 4.988, -3.138], [4.659, 3.089, -3.138], [1.553, 0.014, -3.138], [1.553, 8.062, -3.138], [1.553, 4.988, -3.138], [1.553, 3.089, -3.138], [3.106, 7.475, -2.242], [3.106, 5.576, -2.242], [3.106, 2.501, -2.242], [3.106, 0.602, -2.242], [6.212, 7.475, -2.242], [6.212, 5.576, -2.242], [6.212, 2.501, -2.242], [6.212, 0.602, -2.242], [6.212, 0.014, -0.448], [6.212, 8.062, -0.448], [6.212, 4.988, -0.448], [6.212, 3.089, -0.448], [3.106, 0.014, -0.448], [3.106, 8.062, -0.448], [3.106, 4.988, -0.448], [3.106, 3.089, -0.448], [4.659, 7.475, 0.448], [4.659, 5.576, 0.448], [4.659, 2.501, 0.448], [4.659, 0.602, 0.448], [1.553, 7.475, 0.448], [1.553, 5.576, 0.448], [1.553, 2.501, 0.448], [1.553, 0.602, 0.448], [1.553, 0.014, 2.242], [1.553, 8.062, 2.242], [1.553, 4.988, 2.242], [1.553, 3.089, 2.242], [4.659, 0.014, 2.242], [4.659, 8.062, 2.242], [4.659, 4.988, 2.242], [4.659, 3.089, 2.242], [6.212, 7.475, 3.138], [6.212, 5.576, 3.138], [6.212, 2.501, 3.138], [6.212, 0.602, 3.138], [3.106, 7.475, 3.138], [3.106, 5.576, 3.138], [3.106, 2.501, 3.138], [3.106, 0.602, 3.138], [3.106, 0.014, 4.931], [3.106, 8.062, 4.931], [3.106, 4.988, 4.931], [3.106, 3.089, 4.931], [6.212, 0.014, 4.931], [6.212, 8.062, 4.931], [6.212, 4.988, 4.931], [6.212, 3.089, 4.931], [1.557, 7.465, 5.799], [1.56, 5.569, 5.843], [1.558, 2.504, 5.826], [1.562, 0.609, 5.821], [4.655, 7.47, 5.802], [4.651, 5.571, 5.851], [4.655, 2.504, 5.828], [4.649, 0.606, 5.835], [1.58, 9.965, 7.58], [4.632, 9.972, 7.607], [1.578, 4.974, 7.622], [4.637, 4.978, 7.634], [1.564, 8.056, 7.606], [4.649, 8.062, 7.614], [1.568, 3.086, 7.671], [4.647, 3.086, 7.674], [0.016, 0.629, 8.404], [0.011, 5.548, 8.479], [6.211, 7.437, 8.418], [3.109, 7.444, 8.472], [0.003, 2.502, 8.517], [3.086, 0.604, 8.575], [3.095, 5.546, 8.613], [3.108, 2.5, 8.581], [0.03, 0.032, 10.111], [-0.01, 4.95, 10.242], [0.028, 8.103, 10.218], [3.082, 8.076, 10.303], [3.082, 9.959, 10.392], [-0.006, 3.056, 10.432], [3.135, 4.991, 10.497], [3.12, 3.06, 10.524], [4.664, 7.513, 11.037], [4.753, 0.463, 11.069], [1.541, 7.388, 10.937], [4.764, 5.697, 11.109], [1.451, 5.595, 11.259], [1.442, 0.558, 11.264], [1.541, 2.412, 11.273], [4.678, 2.311, 11.294], [-0.021, 9.836, 12.762], [6.187, 5.945, 12.836], [4.771, 7.921, 13.369], [4.702, 4.451, 13.675], [4.745, 1.503, 13.603], [1.708, 2.922, 14.204], [1.774, 9.566, 14.402], [1.767, 6.239, 14.453], [0.17, 7.912, 15.209], [0.173, 4.614, 15.322], [0.191, 1.25, 15.274], [3.255, 4.524, 15.606], [3.247, 1.352, 15.571], [3.229, 7.91, 15.584], [4.85, 6.26, 16.4], [4.851, 9.572, 16.358], [4.908, 2.923, 16.473], [1.606, 1.292, 17.369], [1.598, 4.577, 17.406], [1.592, 7.911, 17.349], [0.111, 2.893, 18.579], [0.107, 6.281, 18.505], [0.107, 9.576, 18.491], [3.22, 2.934, 18.193], [3.211, 6.255, 18.178], [3.214, 9.561, 18.124], [4.684, 1.248, 19.343], [4.725, 4.598, 19.317], [4.689, 7.929, 19.324], [1.777, 2.91, 20.323], [1.755, 6.275, 20.297], [1.782, 9.569, 20.267], [0.156, 4.585, 21.148], [0.145, 7.956, 21.1], [0.147, 1.245, 21.115], [3.268, 4.609, 21.376], [3.246, 7.954, 21.473], [3.251, 1.223, 21.485], [4.843, 2.913, 22.181], [4.855, 6.28, 22.176], [4.865, 9.56, 22.381]]}, "structure_relaxed_in_r2scan": {"lattice_angstrom": [[6.212, 0.0, 0.0], [0.0, 9.947, 0.0], [-1.199, -3.158, 39.622]], "species": ["S", "S", "S", "Ti", "Ti", "Ti", "Ti", "Ti", "Ti", "S", "S", "S", "S", "S", "S", "Ti", "N", "Al", "Al", "N", "Al", "N", "Al", "N", "N", "Al", "N", "N", "Al", "N", "Al", "Al", "Al", "N", "N", "Al", "N", "Al", "Al", "N", "N", "N", "N", "N", "Al", "Al", "Al", "Al", "Al", "N", "Al", "N", "Al", "N", "Al", "N", "Al", "N", "Al", "N", "Al", "N", "Al", "N", "Al", "N", "Al", "N", "Al", "N", "Al", "N", "Al", "N", "Al", "N", "Al", "N", "Al", "N", "Al", "N", "Al", "N", "Al", "N", "Al", "N", "Al", "N", "Al", "N", "Al", "N", "Al", "N", "Al", "N", "Al", "N", "Al", "N", "Al", "N", "Al", "N", "Al", "N", "Al", "N", "Al", "N", "Al", "N", "Al", "N", "Al", "N", "Al", "N", "Al", "N", "Al", "N", "Al", "N", "Al", "N", "Al", "Al", "Al", "Al", "N", "N", "N", "N", "N", "N", "Al", "Al", "Al", "N", "N", "Al", "Al", "Al", "N", "N", "Al", "N", "Al", "N", "Al", "N", "Al", "N", "N", "N", "Al", "Al", "Ti", "Ti", "S", "S", "S", "S", "S", "S", "Ti", "Ti", "Ti", "Ti", "Ti", "Ti", "S", "S", "S", "S", "S", "S", "Ti", "Ti", "Ti", "Ti", "Ti", "Ti", "S", "S", "S", "S", "S", "S", "Ti", "Ti", "Ti", "Ti", "Ti", "Ti", "S", "S", "S"], "cartesian_positions_angstrom": [[2.881, 7.713, -16.335], [2.802, 4.396, -16.391], [2.794, 1.089, -16.424], [4.508, 6.0, -15.568], [4.504, 9.442, -15.598], [1.344, 6.12, -15.187], [1.337, 9.308, -15.209], [4.469, 2.747, -15.498], [1.421, 2.748, -15.097], [5.967, 7.713, -14.395], [5.993, 4.423, -14.303], [6.007, 1.06, -14.286], [2.98, 9.6, -13.505], [2.965, 5.95, -13.393], [3.015, 2.685, -13.61], [1.658, 7.821, -12.798], [3.106, 3.192, -10.99], [0.022, 0.027, -11.08], [6.203, 4.822, -11.051], [0.127, 8.136, -11.255], [3.092, 4.972, -11.178], [6.218, 3.056, -11.095], [3.098, 9.886, -11.145], [3.018, 8.051, -11.068], [4.679, 5.628, -10.386], [4.682, 7.508, -10.436], [4.648, 0.594, -10.355], [1.515, 5.607, -10.325], [4.655, 2.525, -10.342], [1.578, 0.632, -10.318], [1.562, 2.536, -10.322], [1.537, 7.479, -10.158], [4.652, 4.976, -8.545], [4.664, 3.085, -8.488], [4.677, 8.059, -8.562], [4.658, 9.952, -8.52], [1.549, 3.075, -8.466], [1.552, 4.952, -8.508], [1.559, 9.98, -8.493], [1.541, 8.087, -8.424], [3.107, 5.583, -7.642], [6.204, 5.573, -7.633], [3.118, 0.603, -7.624], [6.204, 0.603, -7.629], [6.206, 2.507, -7.613], [3.114, 2.511, -7.619], [3.129, 7.48, -7.626], [6.192, 7.47, -7.603], [3.108, 0.014, -5.828], [3.113, 8.063, -5.828], [3.107, 4.987, -5.836], [3.107, 3.091, -5.817], [6.21, 0.016, -5.83], [6.205, 8.066, -5.817], [6.209, 4.983, -5.833], [6.211, 3.089, -5.813], [1.553, 7.475, -4.931], [1.553, 5.576, -4.931], [1.553, 2.501, -4.931], [1.553, 0.602, -4.931], [4.659, 7.475, -4.931], [4.659, 5.576, -4.931], [4.659, 2.501, -4.931], [4.659, 0.602, -4.931], [4.659, 0.014, -3.138], [4.659, 8.062, -3.138], [4.659, 4.988, -3.138], [4.659, 3.089, -3.138], [1.553, 0.014, -3.138], [1.553, 8.062, -3.138], [1.553, 4.988, -3.138], [1.553, 3.089, -3.138], [3.106, 7.475, -2.242], [3.106, 5.576, -2.242], [3.106, 2.501, -2.242], [3.106, 0.602, -2.242], [6.212, 7.475, -2.242], [6.212, 5.576, -2.242], [6.212, 2.501, -2.242], [6.212, 0.602, -2.242], [6.212, 0.014, -0.448], [6.212, 8.062, -0.448], [6.212, 4.988, -0.448], [6.212, 3.089, -0.448], [3.106, 0.014, -0.448], [3.106, 8.062, -0.448], [3.106, 4.988, -0.448], [3.106, 3.089, -0.448], [4.659, 7.475, 0.448], [4.659, 5.576, 0.448], [4.659, 2.501, 0.448], [4.659, 0.602, 0.448], [1.553, 7.475, 0.448], [1.553, 5.576, 0.448], [1.553, 2.501, 0.448], [1.553, 0.602, 0.448], [1.553, 0.014, 2.242], [1.553, 8.062, 2.242], [1.553, 4.988, 2.242], [1.553, 3.089, 2.242], [4.659, 0.014, 2.242], [4.659, 8.062, 2.242], [4.659, 4.988, 2.242], [4.659, 3.089, 2.242], [6.212, 7.475, 3.138], [6.212, 5.576, 3.138], [6.212, 2.501, 3.138], [6.212, 0.602, 3.138], [3.106, 7.475, 3.138], [3.106, 5.576, 3.138], [3.106, 2.501, 3.138], [3.106, 0.602, 3.138], [3.106, 0.014, 4.931], [3.106, 8.062, 4.931], [3.106, 4.988, 4.931], [3.106, 3.089, 4.931], [6.212, 0.014, 4.931], [6.212, 8.062, 4.931], [6.212, 4.988, 4.931], [6.212, 3.089, 4.931], [1.557, 7.467, 5.815], [1.56, 5.57, 5.829], [1.557, 2.505, 5.84], [1.562, 0.609, 5.809], [4.654, 7.471, 5.822], [4.652, 5.572, 5.84], [4.655, 2.505, 5.843], [4.65, 0.606, 5.825], [1.578, 9.968, 7.584], [4.631, 9.972, 7.613], [1.577, 4.983, 7.625], [4.636, 4.99, 7.643], [1.561, 8.062, 7.602], [4.642, 8.062, 7.618], [1.57, 3.092, 7.661], [4.648, 3.093, 7.666], [0.015, 0.644, 8.384], [0.014, 5.556, 8.466], [6.212, 7.448, 8.454], [3.094, 7.452, 8.516], [0.004, 2.516, 8.532], [3.086, 0.612, 8.549], [3.093, 5.553, 8.586], [3.109, 2.508, 8.594], [0.014, 0.048, 10.103], [-0.004, 4.98, 10.253], [0.01, 8.129, 10.205], [3.069, 8.084, 10.315], [3.089, 9.963, 10.385], [0.006, 3.075, 10.414], [3.116, 5.03, 10.493], [3.122, 3.079, 10.496], [4.664, 7.515, 11.06], [4.742, 0.513, 11.027], [1.515, 7.491, 11.103], [4.748, 5.708, 11.066], [1.455, 5.635, 11.242], [1.452, 0.566, 11.224], [1.55, 2.411, 11.25], [4.689, 2.34, 11.296], [0.038, 9.738, 12.739], [6.245, 5.984, 12.842], [4.763, 7.911, 13.396], [4.756, 4.434, 13.64], [4.838, 1.426, 13.61], [1.775, 2.891, 14.24], [1.871, 9.582, 14.395], [1.849, 6.18, 14.452], [0.289, 7.893, 15.089], [0.241, 4.58, 15.265], [0.265, 1.206, 15.278], [3.324, 4.533, 15.623], [3.314, 1.293, 15.626], [3.277, 7.876, 15.628], [4.964, 6.232, 16.401], [4.957, 9.532, 16.376], [5.005, 2.899, 16.48], [1.65, 1.258, 17.397], [1.633, 4.544, 17.4], [1.614, 7.875, 17.365], [0.168, 2.893, 18.619], [0.175, 6.21, 18.606], [0.178, 9.548, 18.595], [3.283, 2.906, 18.142], [3.272, 6.216, 18.111], [3.277, 9.532, 18.091], [4.715, 1.235, 19.35], [4.729, 4.565, 19.356], [4.72, 7.876, 19.331], [1.879, 2.898, 20.34], [1.876, 6.217, 20.322], [1.891, 9.533, 20.306], [0.211, 4.567, 21.091], [0.218, 7.886, 21.038], [0.215, 1.223, 21.05], [3.32, 4.561, 21.557], [3.329, 7.87, 21.546], [3.326, 1.244, 21.564], [4.972, 2.896, 22.289], [4.97, 6.222, 22.273], [4.967, 9.527, 22.296]]}}], "notes_on_the_results": {"notes": ["the search could add or remove atoms at the chemical potentials given, as if from a reservoir, and the interface energy includes what that gained; had the two crystals been their only source, with pure elements left over, the same cells would give 2.81 J/m², or less if those elements reacted in turn"]}, "run_times": ["structure search with the learned potential PET-MAD (201 atoms): 1,257 s on 16 vCPUs (AMD EPYC).", "r²SCAN relaxation in our DFT code (201 atoms): 271 s on 16 vCPUs (AMD EPYC).", "r²SCAN single point in our DFT code (201 atoms): 1,867 s on 16 vCPUs (Intel Xeon)."]}